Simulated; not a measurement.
{"formula": "SrRhIrSn2", "space_group": "P4/nmm", "property": "relaxed structure and formation energy", "method": {"name": "r²SCAN", "program": "our DFT code", "known_error": "On alloys and other crystals with few anions or none in our tests, it missed measured formation enthalpies by 0.05 eV per atom and volumes by 1.5% on average. Its competing phases and elements may have used any of our builds. Put on one zero, their energies agreed within 0.13 meV per atom in nine of ten, but about one magnetic run in fifty ended in another state."}, "notes": ["A learned potential took the relaxation's first steps, and DFT finished it. No distortion of lower symmetry was looked for, except any that an order of spins or orbitals brings, so the crystal may be unstable against one.", "The values with spin–orbit coupling rest on a further run, with no atom moved. All the others leave it out. In our tests on six compounds, our DFT code and VASP differed by 0.01 eV per atom on average in the coupling's effect on the formation energy.", "The hull is built from a list of measured and predicted phases of these elements, in the same method. Most of those were relaxed by a learned potential and then loosely by DFT, which in a few left the potential's cell as it was.", "In our tests the cohesive energies of 22 transition metals missed by 0.4 eV per atom on average, and a compound carries its elements' errors in proportion.", "The states at the Fermi level are averaged over about 0.1 eV.", "A label such as Sn1 counts that element's sites, in the structure's order.", "The formation energy is relative to fcc Sr (ferromagnetic in r²SCAN, unlike the real metal; the moments lower that metal by about 8 meV per Sr atom), fcc Rh, fcc Ir and grey Sn.", "r²SCAN puts grey tin, the reference for Sn, about 0.1 eV per atom too far below white tin, the metal (against the real difference in Mehl et al., arXiv:2010.07168). So a metal's formation energy can be about 0.1 eV too high for each Sn atom, as our fit to measured intermetallics also finds, with a wide scatter. That changes its energy above the hull only where elemental Sn is a competing phase."], "values": {"formation_energy_eV_per_atom": -0.588, "energy_above_hull_meV_per_atom": 30, "cohesive_energy_eV_per_atom": 4.76, "band_gap_eV": 0.0, "states_at_fermi_level_per_eV_per_atom": 0.47, "unenhanced_sommerfeld_coefficient_mJ_per_K2_per_mol_of_atoms": 1.1, "density_g_per_cm3": 9.31, "volume_Å3_per_atom": 22.13, "magnetic_order": "none", "formation_energy_with_spin_orbit_eV_per_atom": -0.575, "band_gap_with_spin_orbit_eV": 0.0, "states_at_fermi_level_with_spin_orbit_per_eV_per_atom": 0.48, "dimensions_of_bonding": 3, "is_polar": false, "nearest_neighbours_Å": {"Ir–Sn": 2.65, "Rh–Sn": 2.65, "Sr–Sn": 3.42}, "neighbours": {"Sr": "8 Sn (4 at 3.42 and 4 at 3.60 Å), 4 Rh at 3.48 Å and 4 Ir at 3.48 Å [1 more Sn at 4.05 Å]", "Rh": "5 Sn (1 at 2.65 and 4 at 2.66 Å) and 4 Sr at 3.48 Å", "Ir": "4 Sn at 2.65 Å, 4 Ir at 3.18 Å and 4 Sr at 3.48 Å", "Sn1": "4 Rh at 2.66 Å, 4 Sn at 3.18 Å and 4 Sr at 3.60 Å [distorted cuboctahedron]", "Sn2": "4 Ir at 2.65 Å, 1 Rh at 2.65 Å and 4 Sr at 3.42 Å [1 more Sr at 4.05 Å]"}, "lowest_mixture_of_other_formulas": [{"formula": "Sr2RhIr3Sn4", "space_group": "P-4m2", "share_of_atoms": 0.667, "formation_energy_eV_per_atom": -0.573, "structure_is_from": "Alexandria"}, {"formula": "SrRh2Sn2", "space_group": "P4/nmm", "share_of_atoms": 0.333, "formation_energy_eV_per_atom": -0.679, "structure_is_from": "OQMD"}], "energy_above_that_mixture_meV_per_atom": 20}, "structure": {"origin_choice": 2, "cell": {"a": 4.502, "c": 10.92}, "sites": [["Sr", "2c", 0.25, 0.25, 0.2428], ["Rh", "2c", 0.25, 0.25, 0.6291], ["Ir", "2a", 0.75, 0.25, 0], ["Sn", "2b", 0.75, 0.25, 0.5], ["Sn", "2c", 0.25, 0.25, 0.8719]], "relaxed_in": "r²SCAN", "before_relaxation": {"source": "a calculated one from the Open Quantum Materials Database", "space_group": "P4/nmm", "origin_choice": 2, "cell": {"a": 4.53, "c": 11.001}, "sites": [["Sr", "2c", 0.25, 0.25, 0.2437], ["Rh", "2c", 0.25, 0.25, 0.6303], ["Ir", "2a", 0.75, 0.25, 0], ["Sn", "2b", 0.75, 0.25, 0.5], ["Sn", "2c", 0.25, 0.25, 0.872]]}}, "notes_on_the_results": {"notes": ["The crystal lies 30 meV per atom above another structure of this formula, one from OQMD in space group P4/nmm too but with its atoms arranged differently. That structure has a formation energy of −0.618 eV per atom and 22.3 Å³ per atom, and is listed with 10 atoms in its primitive cell. On its own mesh of k-points, that structure's gap is zero in r²SCAN.", "No lower state came from starting with parallel or opposed spins."]}, "run_times": {"relaxation_and_ground_state": ["The learned potential PET-MAD, first guess at the structure, which DFT may not use (10 atoms): 10 s on 4 vCPUs (AMD EPYC).", "Our DFT code, r²SCAN single point, 9 runs: from 6 s (10 atoms, 144 k-points, light settings) to 28 s (20 atoms, 72 k-points, spin-polarised, light settings) on 4 vCPUs, summing to 2.5 min.", "Our DFT code, r²SCAN single point, 2 runs (20 atoms, 72 k-points, spin-polarised, light settings): 17 to 25 s each on 16 vCPUs (Intel Xeon).", "Our DFT code, r²SCAN relaxation, 2 runs (10 atoms, 5 steps): 6 s (192 k-points) and 20 s (384 k-points) on 16 vCPUs.", "Our DFT code, r²SCAN single point with band energies (10 atoms, 196 k-points, bands at 121 k-points): 14 s on 16 vCPUs (AMD EPYC).", "Our DFT code, r²SCAN single point with density of states (10 atoms, 147 k-points, 1,176-point k-mesh for the density of states): 9 s on 16 vCPUs (Intel Xeon).", "Our DFT code, r²SCAN+SOC single point with density of states (10 atoms, 147 k-points, 1,176-point k-mesh for the density of states): 66 s on 16 vCPUs (Intel Xeon).", "Together these used 52 vCPU-minutes."]}}